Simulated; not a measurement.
{"formula": "MnPt12Ga3", "space_group": "P4/mmm", "property": "magnetic ground state among collinear orders", "method": {"name": "r²SCAN", "program": "dft", "known_error": "On metals of V to Ni other than oxides and halides in our tests, it told rightly whether a magnet has a net moment or is an antiferromagnet in 82 of 96, made strong magnets' net moments 14% too large on average, and gave moments to 13 of 22 that have no magnetic order. Its competing phases and elements may have used any of our builds. Put on one zero, their energies agreed within 0.13 meV per atom in nine of ten, but about one magnetic run in fifty ended in another state."}, "notes": ["The moments are spins alone, and a site's is that within a sphere whose radius is about 0.4 of its atom's shortest bond.", "A label such as Pt1 counts that element's sites, in the structure's order.", "The values with spin–orbit coupling rest on a further run, with no atom moved and the spins started along c. All the others leave it out.", "Plain r²SCAN's moments in the antiferromagnetic metals that we tested were about right where the measured ones are large, but 1 to 2 μB too high where those are about 2 μB or less. Plain r²SCAN also gives moments, small or large, to many metals that have no magnetic order."], "caution": "Some of these results are doubtful; see the notes after them.", "values": {"magnetic_order": "antiferromagnetic", "kind_of_order_is_decided_in_this_method": false, "net_moment_μB_per_formula_unit": 0.0, "site_moments_μB": {"Mn": [4.08, -4.08], "Pt1": [0.16, -0.16], "Pt4": [0.12, -0.12]}, "with_spin_orbit": {"sizes_of_spin_moments_μB": {"Mn": 4.06, "Pt": {"from": 0.0, "to": 0.14}}}, "without_it_on_the_same_k_points": {"sizes_of_spin_moments_μB": {"Mn": 4.09, "Pt": {"from": 0.0, "to": 0.16}}}, "list_of_orders": [{"order": "the ground state's order (spins opposed in none of the Mn–Mn pairs at 3.91 Å and all at 15.62 Å)", "energy_meV_per_magnetic_atom": -7.0}, {"order": "parallel spins", "energy_meV_per_magnetic_atom": 0}, {"order": "spins opposed in 1/4 of the Mn–Mn pairs at 3.91 Å and none at 15.62 Å", "energy_meV_per_magnetic_atom": 45}, {"order": "spins opposed in half of the Mn–Mn pairs at 3.91 Å and none at 15.62 Å", "energy_meV_per_magnetic_atom": 51}, {"order": "spins opposed in all of the Mn–Mn pairs at 3.91 Å and all at 15.62 Å", "energy_meV_per_magnetic_atom": 65}]}, "structure": {"cell": {"a": 3.912, "c": 15.621}, "sites": [["Mn", "1a", 0, 0, 0], ["Pt", "1c", 0.5, 0.5, 0], ["Pt", "1d", 0.5, 0.5, 0.5], ["Pt", "2h", 0.5, 0.5, 0.2504], ["Pt", "4i", 0, 0.5, 0.1253], ["Pt", "4i", 0, 0.5, 0.375], ["Ga", "1b", 0, 0, 0.5], ["Ga", "2g", 0, 0, 0.2505]], "relaxed_in": "r²SCAN", "starting_structure": "a calculated one from the Alexandria database"}, "ground_state": {"method": "r²SCAN", "program": "dft", "energy_above_hull_meV_per_atom": 22}, "notes_on_the_results": {"notes": ["By their coarse meshes of k-points, the list's energies can be several meV off.", "The magnetic order is undecided, since the lowest states are too close to rank with confidence. One of them has a net moment of 4.6 μB per formula unit, and the values are for another. Spins are parallel out to 14.10 Å, and opposed in all of the Mn–Mn pairs at 15.62 Å and in none at 15.65 Å. The spins form alternating (001) layers, 15.6 Å apart.", "This is the lowest state found from seven collinear starts. The list's distances and energies, per Mn, are from rougher runs with fewer k-points, on the structure relaxed from parallel spins. With the full k-points, and relaxed only where that promised a gain, this state lies 1.6 meV per Mn below parallel spins. Relaxing this order promised next to no gain, so its structure is the one to which the parallel start relaxed. The list leaves out further states, from +51 up."]}}